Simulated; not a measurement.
{"formula": "NiCo2F6", "space_group": "P4_2/mnm", "property": "infrared spectrum", "method": {"name": "r²SCAN+U (U = 2.4 eV on Ni and 2.3 eV on Co), from the harmonic vibrations at Γ and the Born charges, with those charges from Berry phases, and with the electronic permittivity in HSE06", "program": "dft", "known_error": "In our tests of r²SCAN on 200 measured infrared and Raman lines of 41 crystals, half of the frequencies were within 1.6% and nine in ten within 7%, soft ones worst, but no intensity was compared with a measurement; none of those tests was on a magnet."}, "notes": ["In our tests HSE06's electronic permittivity was 5% below the measured one in MnO, and 7 to 25% below PBEsol+U's in four oxides.", "By symmetry, the optical modes are 4A1g + 2B1g + 4B2g + 6Eg, seen in Raman spectra alone; 4A2u + 8Eu, seen in infrared spectra alone; and A1u + 2A2g + 5B1u + B2u, seen in neither.", "Only a few kinds of bond are examined in naming a mode's motion, so it may also stretch others.", "The lines are at their harmonic, transverse frequencies. Stability away from Γ wasn't calculated. Intensities are areas, averaged over directions and for a mole of the formula as it's written. A relative one has the largest as 100, and is null where symmetry forbids the line. Brackets give the direction of the field that is absorbed. Only the main shares of the kinetic energy are given.", "The remaining notes are on the crystal's structure and ground state.", "In our tests on five chlorides and bromides, the gap in r²SCAN with a U was up to 1.5 eV too narrow. We have tested no fluoride, whose gap may be several eV too narrow.", "r²SCAN+U can choose the wrong magnetic order, or give one to a crystal that really has none."], "values": {"infrared_active_lines": 12, "strongest_line_cm-1": 422, "its_intensity_km_per_mol": 969, "total_intensity_km_per_mol": 1976, "highest_polar_longitudinal_frequency_cm-1": 540, "lines": [{"frequency_cm-1": 59, "symmetry": "B1g", "relative_intensity": null, "raman_active": true, "kinetic_energy": "F 100%"}, {"frequency_cm-1": 108, "symmetry": "Eg", "relative_intensity": null, "raman_active": true, "kinetic_energy": "Co 79%, F 21%"}, {"frequency_cm-1": 110, "symmetry": "Eu (⊥ c)", "relative_intensity": 0, "raman_active": false, "kinetic_energy": "Ni 43%, F 32%, Co 25%"}, {"frequency_cm-1": 137, "symmetry": "A2g", "relative_intensity": null, "raman_active": false, "kinetic_energy": "F 100%"}, {"frequency_cm-1": 153, "symmetry": "A1u", "relative_intensity": null, "raman_active": false, "kinetic_energy": "F 100%"}, {"frequency_cm-1": 159, "symmetry": "Eg", "relative_intensity": null, "raman_active": true, "kinetic_energy": "F 85%, Co 15%"}, {"frequency_cm-1": 160, "symmetry": "B1u", "relative_intensity": null, "raman_active": false, "kinetic_energy": "Co 54%, Ni 24%, F 22%"}, {"frequency_cm-1": 173, "symmetry": "Eu (⊥ c)", "relative_intensity": 7, "raman_active": false, "kinetic_energy": "F 71%, Co 24%"}, {"frequency_cm-1": 200, "symmetry": "Eu (⊥ c)", "relative_intensity": 22, "raman_active": false, "kinetic_energy": "F 79%"}, {"frequency_cm-1": 210, "symmetry": "B2u", "relative_intensity": null, "raman_active": false, "kinetic_energy": "F 100%"}, {"frequency_cm-1": 217, "symmetry": "B1u", "relative_intensity": null, "raman_active": false, "kinetic_energy": "Ni 48%, F 31%, Co 21%"}, {"frequency_cm-1": 220, "symmetry": "B2g", "relative_intensity": null, "raman_active": true, "kinetic_energy": "Co 69%, F 31%"}, {"frequency_cm-1": 222, "symmetry": "Eg", "relative_intensity": null, "raman_active": true, "kinetic_energy": "Co 78%, F 22%"}, {"frequency_cm-1": 226, "symmetry": "B1g", "relative_intensity": null, "raman_active": true, "kinetic_energy": "F 100%"}, {"frequency_cm-1": 235, "symmetry": "Eu (⊥ c)", "relative_intensity": 0, "raman_active": false, "kinetic_energy": "Ni 55%, F 24%, Co 21%"}, {"frequency_cm-1": 237, "symmetry": "A2g", "relative_intensity": null, "raman_active": false, "kinetic_energy": "F 100%"}, {"frequency_cm-1": 265, "symmetry": "A1g", "relative_intensity": null, "raman_active": true, "kinetic_energy": "Co 88%"}, {"frequency_cm-1": 266, "symmetry": "A2u (∥ c)", "relative_intensity": 0, "raman_active": false, "kinetic_energy": "Ni 59%, Co 30%"}, {"frequency_cm-1": 280, "symmetry": "Eu (⊥ c)", "relative_intensity": 4, "raman_active": false, "kinetic_energy": "Co 59%, Ni 35%"}, {"frequency_cm-1": 281, "symmetry": "Eg", "relative_intensity": null, "raman_active": true, "kinetic_energy": "F 100%", "motion": "stretches Co–F"}, {"frequency_cm-1": 333, "symmetry": "Eu (⊥ c)", "relative_intensity": 0, "raman_active": false, "kinetic_energy": "F 87%", "motion": "stretches Co–F and Ni–F"}, {"frequency_cm-1": 337, "symmetry": "Eg", "relative_intensity": null, "raman_active": true, "kinetic_energy": "F 90%", "motion": "stretches Co–F"}, {"frequency_cm-1": 366, "symmetry": "A2u (∥ c)", "relative_intensity": 69, "raman_active": false, "kinetic_energy": "F 61%, Co 24%, Ni 15%", "motion": "stretches Co–F and Ni–F"}, {"frequency_cm-1": 378, "symmetry": "A1g", "relative_intensity": null, "raman_active": true, "kinetic_energy": "F 91%", "motion": "stretches Co–F"}, {"frequency_cm-1": 379, "symmetry": "A2u (∥ c)", "relative_intensity": 0, "raman_active": false, "kinetic_energy": "F 89%", "motion": "stretches Co–F"}, {"frequency_cm-1": 388, "symmetry": "B1u", "relative_intensity": null, "raman_active": false, "kinetic_energy": "F 81%", "motion": "stretches Co–F"}, {"frequency_cm-1": 394, "symmetry": "A1g", "relative_intensity": null, "raman_active": true, "kinetic_energy": "F 99%", "motion": "stretches Co–F and Ni–F"}, {"frequency_cm-1": 397, "symmetry": "B1u", "relative_intensity": null, "raman_active": false, "kinetic_energy": "F 93%", "motion": "stretches Co–F"}, {"frequency_cm-1": 397, "symmetry": "B2g", "relative_intensity": null, "raman_active": true, "kinetic_energy": "F 98%", "motion": "stretches Ni–F"}, {"frequency_cm-1": 398, "symmetry": "Eg", "relative_intensity": null, "raman_active": true, "kinetic_energy": "F 82%, Co 18%", "motion": "stretches Co–F"}, {"frequency_cm-1": 402, "symmetry": "Eu (⊥ c)", "relative_intensity": 0, "raman_active": false, "kinetic_energy": "F 80%", "motion": "stretches Ni–F and Co–F"}, {"frequency_cm-1": 422, "symmetry": "Eu (⊥ c)", "relative_intensity": 100, "raman_active": false, "kinetic_energy": "F 81%", "motion": "stretches Co–F"}, {"frequency_cm-1": 485, "symmetry": "B2g", "relative_intensity": null, "raman_active": true, "kinetic_energy": "F 72%, Co 28%", "motion": "stretches Co–F"}, {"frequency_cm-1": 490, "symmetry": "B1u", "relative_intensity": null, "raman_active": false, "kinetic_energy": "F 72%, Ni 19%", "motion": "stretches Ni–F and Co–F"}, {"frequency_cm-1": 494, "symmetry": "A2u (∥ c)", "relative_intensity": 0, "raman_active": false, "kinetic_energy": "F 98%", "motion": "stretches Co–F"}, {"frequency_cm-1": 500, "symmetry": "A1g", "relative_intensity": null, "raman_active": true, "kinetic_energy": "F 98%", "motion": "stretches Co–F and Ni–F"}, {"frequency_cm-1": 523, "symmetry": "B2g", "relative_intensity": null, "raman_active": true, "kinetic_energy": "F 100%", "motion": "stretches Co–F and Ni–F"}]}, "structure": {"cell": {"a": 4.683, "c": 9.443}, "sites": [["Ni", "2a", 0, 0, 0], ["Co", "4e", 0, 0, 0.3336], ["F", "4f", 0.3018, 0.3018, 0], ["F", "8j", 0.3048, 0.3048, 0.3359]], "relaxed_in": "r²SCAN+U (U = 2.4 eV on Ni and 2.3 eV on Co)", "starting_structure": "a calculated one from the Alexandria database"}, "ground_state": {"method": "r²SCAN+U", "program": "dft", "energy_above_hull_meV_per_atom": 0, "magnetic_order": "antiferromagnetic"}, "notes_on_the_results": {"notes": ["The Born charges, as means over directions and each element's atoms, are 2.15 for Ni, 2.23 for Co and −1.10 for F. A line's dipole needn't follow from the mean Born charges, since their principal values run from −1.51 to −0.63 for F."]}, "run_times": {"this_property": ["r²SCAN+U finite-difference Γ-point phonons with their ground state (18 atoms, 75 k-points, spin-polarised): 5.7 min on 16 vCPUs (AMD EPYC).", "r²SCAN+U single point with Berry-phase polarisation, 6 runs (18 atoms, 75 k-points, spin-polarised): 22 to 48 s each on 4 vCPUs (AMD EPYC), summing to 3.5 min.", "r²SCAN+U single point with Berry-phase polarisation, 7 runs (18 atoms, 75 k-points, spin-polarised): 14 to 34 s each on 16 vCPUs (AMD EPYC), summing to 2.9 min.", "HSE06 single point (18 atoms, 18 k-points, spin-polarised): 83 s on 16 vCPUs (AMD EPYC).", "HSE06 DFPT permittivity and Born charges with their ground state (18 atoms, 18 k-points, further k-points of its own for the field's response, spin-polarised): 3.1 min on 16 vCPUs (AMD EPYC).", "Together these used 3.7 vCPU-hours."]}}